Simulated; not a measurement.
{"formula": "Na2CeCdSe4", "space_group": "P2/m", "property": "orbital make-up of the electronic states", "method": {"name": "r²SCAN+rVV10, with Löwdin's projections of the states", "program": "our DFT code", "known_error": "In our tests on 61 crystals, our DFT code and VASP agreed within 0.05 eV on a centre and 1 point on a share nine times in ten, but another choice of orbitals often changes a share by 10 to 60% of itself, and typically moves a centre by 0.1 eV, or by 0.3 for an early metal's d and 0.7 for a metal's p."}, "notes": ["Our DFT code projects the states on free atoms' orbitals, made orthogonal by Löwdin's method, and our own script averages over energy, so counts and shares are approximate.", "A shell's centre is the mean energy of the middle 80% of its filled states, over all its element's atoms, and its marks are the means around their 10% and 90% points. Its count includes its share of the bonds, so a formally empty shell has one too.", "In our tests against measurement (in arXiv:1505.05245 and arXiv:2007.11150), r²SCAN put the d states of Zn and Cd 1.6 to 3.2 eV too high.", "The shares of the highest filled and the lowest empty state are means over any states that are degenerate with them. Those within 0.3 eV can differ, since a flatter band nearby can outweigh that state.", "The rest of the states lies in shells that aren't named, such as most elements' outer s, or in no orbital, as between the atoms. Most metals' empty p shells aren't projected on, so their neighbours' counts and shares take in part of that weight.", "The d shell of Ce is wide enough to take in part of the neighbours' states, so its weight in the filled states can be too high.", "These states are calculated without spin–orbit coupling, which would split Ce 4f and Se 4p.", "The remaining notes are on the crystal's structure and ground state.", "r²SCAN leaves the 4f electron of trivalent Ce at the Fermi level, which can make an insulator a metal. A partly filled 4f shell has several states in r²SCAN, and a calculation can end in one that is up to 0.1 eV per atom above the lowest."], "caution": "The crystal's structure or ground state is in some doubt; see the notes after the results.", "values": {"filled_shells": {"Ce 5d": {"electrons_per_atom": 2.1, "centre_eV": null, "lower_mark_eV": null, "upper_mark_eV": -1.1}, "Ce 4f": {"electrons_per_atom": 1.0, "centre_eV": -0.86, "lower_mark_eV": -1.8, "upper_mark_eV": -0.3}, "Cd 4d": {"electrons_per_atom": 10.0, "centre_eV": -7.73, "lower_mark_eV": -7.8, "upper_mark_eV": -7.6}, "Se 4p": {"electrons_per_atom": 4.8, "centre_eV": -1.61, "lower_mark_eV": -3.1, "upper_mark_eV": -0.4}}, "shares_within_0.3_eV_of_the_valence_band_top_percent": {"Se 4p": 87, "Ce 4f": 6, "Ce 5d": 3, "Cd 4d": 2, "the rest": 2}, "shares_within_0.3_eV_of_the_conduction_band_bottom_percent": {"Ce 4f": 97, "Se 4p": 2, "Ce 5d": 1, "the rest": 1}, "shares_of_the_highest_filled_state_percent": {"Se 4p": 83, "Ce 4f": 13, "Cd 4d": 2, "the rest": 1}, "shares_of_the_lowest_empty_state_percent": {"Ce 4f": 100}}, "structure": {"cell": {"a": 6.992, "b": 4.152, "c": 7.318, "beta": 109.71}, "sites": [["Na", "1a", 0, 0, 0], ["Na", "1e", 0.5, 0.5, 0], ["Ce", "1f", 0, 0.5, 0.5], ["Cd", "1g", 0.5, 0, 0.5], ["Se", "2m", 0.2398, 0, 0.7393], ["Se", "2n", 0.259, 0.5, 0.2733]], "relaxed_in": "r²SCAN+rVV10", "starting_structure": "a calculated one from the Alexandria database"}, "ground_state": {"method": "r²SCAN+rVV10", "program": "our DFT code", "energy_above_hull_meV_per_atom": 28, "magnetic_order": "none"}, "notes_on_the_results": {"notes": ["Part of Ce 5d lies far down, among the s bands, which pull its lower mark down to −11.6 eV, and can pull its centre too, which comes out at −3.20 eV, so neither is given as a value.", "Energies are from the valence-band top, and states are counted down to −12 eV, or −17 for Ce 5d, Cd 4d and Se 4p. A shell may have gaps between its marks, so its centre is a mean and needn't be a level. Weight in a distant band can pull a mark far out, and the centre too.", "The remaining notes are on the crystal's structure and ground state.", "At its size, the gap in r²SCAN+rVV10 is typically 20 to 40% too narrow, by our tests, and can be under half the real one.", "Its Ce comes out tetravalent, with no moment, which is doubtful in a compound without N, O, F or Cl: in our tests Ce was trivalent in all 30 such compounds that had a gap and a measured structure, though most of their formulas ask for that. So the real crystal, if it exists, may have moments on Ce, and then a narrower gap or none, whatever the method's usual error."]}, "run_times": {"this_property": ["Our DFT code, r²SCAN+rVV10 single point with density of states (8 atoms, 175 k-points, 1,008-point k-mesh for the density of states): 40 s on 16 vCPUs (Intel Xeon)."]}}